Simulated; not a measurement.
{"formula": "Sr2RhTeO6", "space_group": "C2/m", "property": "effective masses", "method": {"name": "r²SCAN without spin–orbit coupling or phonons, as the bare bands' conductivity masses, averaged over each edge's carriers at 300 K", "program": "The DFT code and BoltzTraP2 26.3.1"}, "notes": ["A carrier's mass is the harmonic mean over directions.", "The distance to the next band is the least at one k-point, among the states within 0.1 eV of the edge.", "The masses are averaged over magnetic domains.", "Spin–orbit coupling on its heavy atoms can change the masses markedly.", "The moments are held in their order, which a real crystal may have lost at 300 K. Another order, even of nearly the same energy, can halve or double a heavy mass.", "The remaining notes are on the crystal's structure and ground state.", "The magnetic orders were compared without spin–orbit coupling, which is strong on Rh, and can change which is lowest.", "r²SCAN can choose the wrong magnetic order, or give one to a crystal that really has none."], "caution": "Some of these results are doubtful; see the notes after them.", "structure": {"cell": {"a": 10.849, "b": 5.404, "c": 4.955, "beta": 108.2}, "sites": [["Sr", "4i", 0.2284, 0, 0.7164], ["Rh", "2a", 0, 0, 0], ["Te", "2d", 0, 0.5, 0.5], ["O", "4i", 0.3293, 0, 0.2347], ["O", "8j", 0.0722, 0.25, 0.3024]], "relaxed_in": "r²SCAN", "starting_structure": "a calculated one from the Alexandria database"}, "values": {"electron_mass_mₑ": 20, "electron_masses_by_direction_mₑ": {"along b": 14, "at 5° from c": 18, "at 5° from the normal to the bc plane": 49}, "electron_density_of_states_mass_mₑ": 12, "effective_density_of_conduction_states_at_300_K_per_cm3": 1e+21, "distance_to_the_next_conduction_band_of_its_spin_eV": 1.04, "hole_mass_mₑ": 4.1, "hole_masses_by_direction_mₑ": {"at 2° from c": 3.3, "along b": 4.0, "at 2° from the normal to the bc plane": 5.8}, "hole_density_of_states_mass_mₑ": 3.9, "effective_density_of_valence_states_at_300_K_per_cm3": 2e+20, "distance_to_the_next_valence_band_of_its_spin_eV": 0.1}, "ground_state": {"method": "r²SCAN", "program": "dft", "energy_above_hull_meV_per_atom": 87, "magnetic_order": "antiferromagnetic"}, "notes_on_the_results": {"notes": ["The gap of these bands, 0.64 eV, is well under HSE06's, 2.28, so their edges may be other states than the real ones, or have other shapes.", "The magnetic cell is twice as large as the crystal's primitive cell. That folds the bands, so the next band can be the same one, brought from another wavevector.", "The remaining notes are on the crystal's structure and ground state.", "Without a U, the gap in r²SCAN of a compound with moments on an open d shell can be several times too narrow."], "on_the_method": {"known_error": "We have no test on magnets or on bands as narrow as its electrons' and holes', whose masses depend strongly on the functional, and whose real carriers often hop as small polarons."}}, "run_times": {"this_property": ["r²SCAN single point with band energies, 4 runs (20 atoms, 168 k-points, spin-polarised): from 37 s (bands at 106 k-points) to 65 s (bands at 320 k-points) on 16 vCPUs (AMD EPYC), summing to 3.5 min.", "BoltzTraP2, band interpolation and Boltzmann transport (20 atoms, 8 bands, 364 irreducible k-points): 5 s on 4 vCPUs (AMD EPYC).", "Together these used 57 vCPU-minutes."]}}